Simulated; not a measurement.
{"formula": "La2ScZrO", "space_group": "P4/mmm", "property": "optical response and colour of a metal", "method": {"name": "r²SCAN", "program": "dft", "known_error": "In our tests on 21 metals, its reflectance near 633 nm missed the measured one by 4 percentage points in the median, but by 19 to 28 in copper, TiN and AuAl₂, and in an earlier test by 38 in VN."}, "notes": ["The spectrum is that of independent particles, without local fields or spin–orbit coupling. The free electrons' damping isn't calculated, but taken as 0.1 eV. The transitions between bands are smeared by 0.1 eV, and their lifetimes, which would smooth peaks and dips, are left out.", "A reflectance is a flat surface's at normal incidence, and the colour is that of its mirror reflection in daylight. They and ε are means over polarisations. The film is free-standing and has that mean ε, and the sunlight is AM1.5G. The sphere is far smaller than the wavelength, and a value for a range is a mean over photon energy.", "These are the figures of the magnetic order that is given, and can change much with that order. The plasma energy and colour can be far off if the moments are false. r²SCAN misplaces the f levels of La, so the transitions from or to them are unreliable.", "The lowest plasmon is taken as the first energy at which ε₁ rises through zero with an ε₂ under 2, or under 5 if that zero is sharp. The strongest peak of energy loss can lie far higher. Over 8 eV ε₁ often grazes zero, so the plasmon can be many eV wide, and another zero could have counted. Its energy hasn't been tested against measurement."], "caution": "The crystal's structure or ground state is in some doubt; see the notes after the results.", "structure": {"cell": {"a": 5.333, "c": 4.192}, "sites": [["La", "2e", 0, 0.5, 0.5], ["Sc", "1a", 0, 0, 0], ["Zr", "1c", 0.5, 0.5, 0], ["O", "1b", 0, 0, 0.5]], "relaxed_in": "r²SCAN", "starting_structure": "a calculated one from the Alexandria database"}, "values": {"unscreened_plasma_energy_of_free_electrons_eV": 2.95, "least_unscreened_plasma_energy_over_polarisations_eV": 2.88, "polarisation_of_plasmon_and_onset": "none, as they are those of the mean ε", "lowest_plasmon_eV": 9.7, "interband_onset_eV": null, "reflectance_percent": {"450 nm": 58, "550 nm": 56, "633 nm": 61, "650 nm": 62}, "permittivity_at_633_nm": {"ε1": -7.2, "ε2": 18}, "interband_ε2": {"0.5 eV": 47, "0.75 eV": 65, "1 eV": 48, "1.25 eV": 38, "1.5 eV": 32, "2 eV": 17, "3 eV": 9.8, "5 eV": 5.0}, "plasmonic_quality_−ε1/ε2_at_633_nm": 0.4, "colour_CIELAB": {"L*": 80, "a*": 3, "b*": 0, "C*": 3}, "sunlight_absorbed_by_an_opaque_piece_percent": 38, "daylight_through_a_10_nm_film_percent": 26, "width_of_hyperbolic_range_eV": 0.0, "absorption_of_a_small_sphere_in_water_um2_per_um3": {"400 to 700 nm": 18, "700 to 1350 nm": 4.3}, "mean_interband_ε2_from_800_to_2500_nm": 47}, "ground_state": {"method": "r²SCAN", "program": "dft", "energy_above_hull_meV_per_atom": 70, "magnetic_order": "antiferromagnetic"}, "notes_on_the_results": {"notes": ["The free electrons' plasma energy is 2.95 eV (2.9 across c and 3.1 along c). The mean ε₁ first rises through zero at 0.36 eV, but with an ε₂ of 58 that is too damped to count as a plasmon. The lowest zero that is sharp, or has little loss, is the plasmon at 9.70 eV. By axis, the lowest plasmons are: 7.41 eV (a zero at 0.35 eV is too damped) across c and none under 8 eV (a zero at 0.37 eV is too damped) along c.", "Up to 8 eV, the mean ε₂ of the transitions between bands has a local peak of 67 at 0.7 eV. It is already over 1 at 0.3 eV, the lowest energy that is looked at, so no onset is given. A clear window, in which it stays under 1 just above the plasmon, is looked for only where the plasmon lies under 5 eV.", "At 633 nm, depending on the polarisation, it reflects 62% across c and 59% along c, a contrast of 3 points.", "The absorption of a small sphere of it in water has no strong, clear peak between 0.5 and 5 eV, but rises to 102 μm² per μm³ by 5 eV. The sphere's plasmon needs ε₁ near −3.5 and a small ε₂.", "From 7.41 eV to 8 eV, the highest that is looked at, ε₁ is negative for one polarisation and positive for another, and that is the widest of several such stretches. But to count as hyperbolic it has to be larger in size than ε₂ in both, and no such range is 0.05 eV wide. Within that stretch it comes nearest at 7.99 eV, where ε is 0.51 + 2.2i across c and −1.3 + 1.8i along c.", "The remaining notes are on the crystal's structure and ground state.", "Only some starts reach its moments, and DFT often gives such a metal moments that the real one lacks, so this one's may not be real."]}, "run_times": {"this_property": ["r²SCAN single point with independent-particle optics (10 atoms, 384 k-points, 96-point k-mesh for the optics, 188 bands, k·p interpolation between the k-points, spin-polarised): 88 s on 16 vCPUs (AMD EPYC)."]}}